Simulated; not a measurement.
{"formula": "CdSnAsP", "space_group": "I2_12_12_1", "property": "Seebeck coefficient against doping and temperature", "of": {"carriers": "electrons"}, "method": {"name": "Boltzmann equation at a constant relaxation time, on HSE06's bands with spin–orbit coupling, as our own script fitted them to its levels and r²SCAN's", "program": "The DFT code and BoltzTraP2 26.3.1", "known_error": "In our tests on 16 doped crystals with gaps under 1 eV in r²SCAN, it missed 66 measured coefficients by 20 μV/K in the median, and nine in ten by under 70."}, "notes": ["BoltzTraP2 interpolated the bands from 243 k-points that symmetry leaves distinct, and misses further points near the edges by about 1 meV.", "Each mass is that of one parabolic band with as many electrons and the same conductivity or Seebeck coefficient. Those are of the electrons alone, and count the undoped crystal's own among them.", "The values without an axis are for grains of all orientations side by side.", "While one sign of carrier conducts, the coefficient depends on how the relaxation time changes with energy, and not on its length. The second set of values has scattering in proportion to the density of states, which in doped crystals missed measurements by more, nearly always falling short, and sometimes had the wrong sign.", "Doping only moves the Fermi level in the static crystal's bands, which is crude at 10²¹ per cm³. Phonon drag and polarons are left out, and whether the crystal can be so doped or so heated isn't calculated."], "caution": "Some of these results are doubtful; see the notes after them.", "structure": {"cell": {"a": 5.967, "b": 6.04, "c": 11.78}, "sites": [["Cd", "4c", 0, 0.25, 0.1157], ["Sn", "4c", 0, 0.25, 0.6237], ["As", "4a", 0.2479, 0, 0.25], ["P", "4b", 0.25, 0.5122, 0]], "relaxed_in": "r²SCAN+rVV10", "starting_structure": "a calculated one, made by putting other elements into a structure from the Materials Project or the Crystallography Open Database and relaxing it with the learned potential PET-OMat"}, "values": {"net_doping_per_cm3": [1e+18, 1e+19, 1e+20, 1e+21], "seebeck_coefficient_microvolt_per_K": {"300 K": [-149, -46, null, null], "600 K": [-235, -91, null, null], "900 K": [-291, -132, null, null]}, "seebeck_coefficient_with_scattering_by_density_of_states_microvolt_per_K": {"300 K": [-99, -13, null, null], "600 K": [-171, -35, null, null], "900 K": [-221, -61, null, null]}, "seebeck_coefficient_by_axis_microvolt_per_K": {"a": {"300 K": [-149, -46, null, null], "600 K": [-235, -91, null, null], "900 K": [-291, -132, null, null]}, "b": {"300 K": [-150, -46, null, null], "600 K": [-236, -91, null, null], "900 K": [-292, -133, null, null]}, "c": {"300 K": [-148, -46, null, null], "600 K": [-234, -90, null, null], "900 K": [-290, -131, null, null]}}, "conductivity_over_relaxation_time_1e18_per_ohm_m_s": {"300 K": [0.41, 3.0, null, null], "600 K": [0.36, 2.8, null, null], "900 K": [0.32, 2.6, null, null]}, "conductivity_over_relaxation_time_by_axis_1e18_per_ohm_m_s": {"a": {"300 K": [0.41, 3.0, null, null], "600 K": [0.37, 2.9, null, null], "900 K": [0.32, 2.7, null, null]}, "b": {"300 K": [0.39, 2.9, null, null], "600 K": [0.34, 2.7, null, null], "900 K": [0.3, 2.5, null, null]}, "c": {"300 K": [0.43, 3.1, null, null], "600 K": [0.38, 2.9, null, null], "900 K": [0.33, 2.7, null, null]}}, "undoped_seebeck_coefficient_microvolt_per_K": {"600 K": -464, "900 K": -293}, "undoped_seebeck_coefficient_with_scattering_by_density_of_states_microvolt_per_K": {"600 K": -617, "900 K": -398}, "undoped_seebeck_coefficient_by_axis_microvolt_per_K": {"a": {"600 K": -460, "900 K": -293}, "b": {"600 K": -472, "900 K": -295}, "c": {"600 K": -459, "900 K": -292}}, "undoped_conductivity_over_relaxation_time_1e18_per_ohm_m_s": {"600 K": 0.002, "900 K": 0.043}, "undoped_conductivity_over_relaxation_time_by_axis_1e18_per_ohm_m_s": {"a": {"600 K": 0.002, "900 K": 0.044}, "b": {"600 K": 0.0019, "900 K": 0.041}, "c": {"600 K": 0.0021, "900 K": 0.045}}, "undoped_carriers_of_each_sign_per_cm3": {"600 K": 4600000000000000.0, "900 K": 1.2e+17}, "fermi_level_above_the_conduction_band_bottom_eV": {"300 K": [0.05, 0.23, null, null], "600 K": [0.0, 0.21, null, null], "900 K": [-0.06, 0.18, null, null]}, "conductivity_mass_in_electron_masses": {"300 K": [0.069, 0.094, null, null], "600 K": [0.078, 0.099, null, null], "900 K": [0.089, 0.11, null, null]}, "seebeck_mass_in_electron_masses": {"300 K": [0.06, 0.072, null, null], "600 K": [0.065, 0.074, null, null], "900 K": [0.07, 0.079, null, null]}, "highest_power_factor_over_relaxation_time_1e10_W_per_m_K2_s": {"300 K": 0.91, "600 K": 2.5, "900 K": 4.9}, "doping_at_that_power_factor_per_cm3": {"300 K": 1e+18, "600 K": 4e+18, "900 K": 6e+19}, "seebeck_coefficient_at_that_power_factor_microvolt_per_K": {"300 K": -134, "600 K": -134, "900 K": -70}, "with_a_coefficient_of_at_least_100_microvolt_per_K": {"highest_power_factor_over_relaxation_time_1e10_W_per_m_K2_s": {"900 K": 4.6}, "doping_at_that_power_factor_per_cm3": {"900 K": 1e+19}, "seebeck_coefficient_at_that_power_factor_microvolt_per_K": {"900 K": -126}}, "gap_of_these_bands_eV": 0.75}, "ground_state": {"method": "r²SCAN+rVV10", "program": "dft", "energy_above_hull_meV_per_atom": 4, "magnetic_order": "none"}, "notes_on_the_results": {"notes": ["The bands are r²SCAN's, corrected by a fit to HSE06's own levels at 43 k-points. Near the edges the fit misses a point that is left out of it by about 2 meV, on average.", "The bands have a gap of 0.75 eV, against a gap of 0.38 eV in r²SCAN with spin–orbit coupling. HSE06 was made self-consistent on a thin k-mesh, which can widen a narrow gap by about 0.05 eV.", "Within 0.3 eV of their bottom, the conduction bands have minima at Γ (one valley).", "The undoped values hang on the gap, and the coefficient above all on the assumption that electrons and holes have the same relaxation time. At 600 K they hold only for a perfect crystal, since a real one's defects can outnumber so few carriers. At 300 K the gap is too wide for the sums to give them.", "A null Seebeck coefficient at one doping is where the Fermi level would lie over 0.5 eV beyond the gap, which wasn't calculated.", "The highest power factor is sought among the dopings of 10¹⁷ to 10²¹ per cm³ that give the coefficient the carriers' own sign, and leave the Fermi level within 0.5 eV of the gap. At 900 K it is still rising at one of those limits. At 900 K its coefficient is under 100 μV/K in size, so the carriers' own conduction of heat would leave a poor thermoelectric.", "The remaining notes are on the crystal's structure and ground state.", "In r²SCAN+rVV10, a gap as narrow as this crystal's is often half the real one, or less."]}, "run_times": {"this_property": ["r²SCAN single point, 2 runs (8 atoms): 11 s (48 k-points) and 15 s (200 k-points) on 4 vCPUs (AMD EPYC).", "r²SCAN single point with band energies (8 atoms, 135 k-points, bands at 115 k-points): 12 s on 16 vCPUs (AMD EPYC).", "r²SCAN single point with band energies (8 atoms, 135 k-points, bands at 4 k-points): 16 s on 4 vCPUs (AMD EPYC).", "r²SCAN+SOC single point with band energies, 6 runs (8 atoms, 96 k-points): from 13 s (bands at 6 k-points) to 48 s (bands at 109 k-points) on 16 vCPUs (AMD EPYC), summing to 2.6 min.", "Gaussian-process model of a hybrid's correction to the bands, 3 runs: 1 to 2 s each on 4 vCPUs (AMD EPYC), summing to 5 s.", "HSE06+SOC single point with band energies, 2 runs (8 atoms, 16 k-points, light settings): 3.8 min (bands at 16 k-points) and 3.9 min (bands at 21 k-points) on 16 vCPUs (AMD EPYC).", "BoltzTraP2, band interpolation and Boltzmann transport (8 atoms, 10 bands, 243 irreducible k-points): 13 s on 4 vCPUs (AMD EPYC).", "BoltzTraP2, band interpolation and search for valleys (8 atoms, 10 bands, 243 irreducible k-points): 11 s on 4 vCPUs (AMD EPYC).", "Together these used 2.9 vCPU-hours."]}}